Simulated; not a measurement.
{"material": "amorphous Ge₄₁As₂₅Se₃₄", "family": "selector and phase-change alloys", "design": {"base": "Ge", "second": "As", "second_percent": 25, "third": "Se", "third_percent": 34, "fourth": null, "fourth_percent": 0}, "nominal_atomic_percent": {"As": 25.0, "Ge": 41.0, "Se": 34.0}, "method": "One cell of this glass, which learned potentials quenched from the melt and DFT then relaxed. One cell's values scatter about the glass's. The melts were cooled under a load, which was chosen to bring six trial glasses near their measured densities. So fast a quench leaves more disorder than a real glass has, and the composition may really crystallise or unmix. VASP then calculated the cells in r²SCAN+rVV10 at one k-point, without spin. A learned potential proposes how the ions follow a strain or a field, and directions in which it slides are pinned. That can leave one cell's modulus a fifth too high. The moduli are Voigt's averages, an upper bound. Neighbours are counted within 0.4 Å of the sum of their covalent radii but not across four-membered rings, and their means are over the atoms. The mean bond length averages each kind of bond's median. The formation energy is from the elements' crystals and molecules, with no correction. The electrons' responses are plain r²SCAN's. The spectrum is of independent electrons on a finer mesh, with the empty bands raised by HSE06's shift. Tauc's line is fitted where α is 100,000 to 400,000 per cm. The index is at 1550 nm, from that spectrum alone. The index leaves out the defects' absorption, below the Tauc gap or under 0.25 eV in r²SCAN. A nearly gapless cell's index can be a fifth from the others'.", "check_against_measurements": {"summary": "Against measurements on chalcogenide films and glasses, this method's mean error, and its root-mean-square error in a change, were: density 3% low and 4% (32 cases, and 1 with no value); Young's modulus 14% low and 20% (32 cases); index 7% high and 11% (18 cases); dielectric constant κ 4% high and 24% (8 cases, and 2 with no value); Tauc gap 22% low and 29% (27 cases). Over amorphous materials of all sorts, they were 1% high and 2% for 50 bond lengths, and 1% high and 13% for 53 coordination numbers. Between like materials the Tauc gap did no better than predicting no change. There were too few cases to judge dielectric constant κ. No formation energy or thermal conductivity was compared.", "properties": {"density": {"bar": "met", "least_change_taken_as_resolved": "10%"}, "Young's modulus": {"bar": "missed, with an error in a change of 20%, against a bar of 13% and 44% for predicting no change", "least_change_taken_as_resolved": "22%"}, "refractive index": {"bar": "missed, with an error in a change of 11%, against a bar of 3.5% and 22% for predicting no change", "least_change_taken_as_resolved": "13%"}, "mean bond length": {"bar": "missed, with an error in a change of 2.7% among films, against a bar of 2% and 22% for predicting no change", "least_change_taken_as_resolved": "4%"}, "mean coordination number": {"bar": "missed, with an error in a change of 13% (15% among films), against a bar of 10% and 69% for predicting no change", "least_change_taken_as_resolved": "17%"}}, "failed": {"Tauc gap, between like materials": "an error in a change of 29%, against a bar of 9% and 24% for predicting no change"}}, "atoms_in_the_cell": {"As": 24, "Ge": 40, "Se": 33}, "density_g_per_cm3": 4.907, "youngs_modulus_gpa": 35.849, "mean_coordination": 3.093, "mean_bond_length_angstrom": 2.469, "formation_energy_ev_per_atom": -0.043, "static_dielectric_constant": 19.133, "refractive_index": 3.853, "tauc_gap_ev": 0.841, "bulk_modulus_gpa": 25.78, "shear_modulus_gpa": 14.133, "electronic_dielectric_constant": 12.395, "hse06_gap_between_levels_at_gamma_ev": 0.823, "failures": [], "structure_from_the_learned_potential": {"cubic_cell_side_angstrom": 13.551, "positions_angstrom": {"As": [[12.763, 7.219, 10.584], [2.336, 13.005, 10.53], [7.986, 1.592, 10.603], [13.413, 11.991, 4.7], [9.863, 3.317, 5.174], [0.734, 2.172, 9.544], [0.142, 6.318, 8.404], [8.917, 8.142, 2.846], [6.374, 6.32, 1.667], [0.089, 10.667, 7.987], [9.016, 10.756, 5.636], [12.125, 5.02, 11.657], [12.234, 3.882, 5.869], [2.699, 3.188, 8.408], [5.756, 11.174, 12.11], [10.267, 7.673, 10.42], [4.685, 4.683, 0.869], [7.882, 7.333, 4.94], [10.418, 4.132, 9.008], [9.662, 6.509, 6.556], [9.892, 1.063, 4.027], [4.06, 0.428, 1.515], [4.119, 6.173, 5.425], [10.261, 10.624, 7.704]], "Ge": [[4.763, 10.565, 4.814], [3.533, 8.353, 4.438], [9.889, 5.837, 2.385], [2.374, 5.474, 9.271], [3.043, 12.248, 3.012], [4.822, 2.724, 2.508], [3.156, 8.691, 8.962], [4.638, 3.324, 5.999], [6.883, 9.393, 5.979], [12.218, 10.466, 3.171], [12.308, 2.848, 8.133], [0.638, 3.758, 11.45], [6.881, 1.586, 12.763], [3.319, 11.171, 11.881], [1.117, 8.478, 7.624], [5.729, 12.267, 0.835], [4.775, 0.83, 6.596], [5.099, 8.46, 1.225], [4.526, 2.354, 9.927], [9.899, 3.003, 11.138], [8.159, 11.549, 8.809], [2.73, 8.122, 2.078], [6.652, 3.55, 9.914], [12.553, 4.617, 0.529], [9.474, 8.356, 8.193], [6.056, 5.845, 4.039], [12.395, 1.22, 0.246], [0.122, 8.508, 2.186], [11.948, 0.406, 5.155], [13.491, 11.805, 0.421], [9.166, 0.344, 8.082], [8.666, 4.634, 12.559], [2.293, 11.845, 8.291], [8.598, 13.33, 5.695], [13.21, 10.17, 10.409], [10.488, 9.246, 4.3], [9.051, 2.794, 7.448], [10.716, 9.954, 11.349], [2.11, 5.149, 4.236], [10.691, 9.421, 0.266]], "Se": [[11.013, 2.982, 1.307], [11.589, 7.552, 5.6], [9.715, 6.496, 13.532], [1.274, 8.557, 5.239], [7.083, 8.684, 8.309], [13.418, 2.216, 4.703], [2.536, 11.061, 0.656], [5.384, 0.351, 8.86], [10.898, 11.621, 1.534], [2.463, 5.249, 11.614], [4.468, 1.51, 12.229], [6.32, 13.304, 4.995], [6.081, 10.376, 2.501], [2.566, 13.341, 6.426], [7.786, 13.434, 0.645], [0.842, 2.876, 0.15], [6.054, 8.867, 12.616], [2.957, 2.76, 4.035], [7.046, 5.579, 11.081], [8.913, 11.457, 11.1], [6.999, 4.048, 7.596], [0.108, 12.443, 11.212], [2.265, 9.091, 11.191], [12.5, 6.188, 2.439], [6.573, 3.435, 4.174], [7.412, 3.414, 0.66], [4.392, 6.702, 8.943], [11.574, 1.37, 11.458], [4.355, 10.578, 8.265], [2.527, 5.677, 1.8], [11.68, 0.455, 7.615], [13.157, 9.083, 13.466], [0.796, 13.259, 2.883]]}}, "structure_relaxed_by_dft": {"cubic_cell_side_angstrom": 13.524, "positions_angstrom": {"As": [[12.879, 7.641, 10.451], [2.209, 12.902, 10.673], [8.071, 1.728, 10.596], [13.419, 12.081, 4.657], [9.885, 3.283, 5.172], [0.708, 2.071, 9.561], [0.153, 6.534, 8.361], [9.022, 8.126, 2.767], [6.352, 6.363, 1.64], [0.137, 10.742, 7.815], [9.06, 10.734, 5.564], [12.072, 4.935, 11.929], [12.216, 3.921, 5.93], [2.584, 3.188, 8.382], [5.692, 11.273, 12.128], [10.351, 7.598, 10.354], [4.727, 4.638, 0.848], [7.968, 7.374, 4.856], [10.429, 4.131, 9.012], [9.757, 6.534, 6.439], [9.887, 1.012, 4.087], [4.143, 0.504, 1.522], [4.132, 6.344, 5.344], [10.232, 10.624, 7.681]], "Ge": [[4.726, 10.642, 4.74], [3.545, 8.45, 4.216], [9.825, 5.715, 2.308], [2.292, 5.469, 9.311], [3.023, 12.291, 2.994], [4.856, 2.757, 2.558], [3.245, 8.686, 9.036], [4.576, 3.386, 6.07], [6.883, 9.397, 5.905], [12.299, 10.693, 2.936], [12.292, 2.822, 8.158], [0.513, 3.584, 11.559], [6.843, 1.575, 12.659], [3.282, 11.043, 11.885], [1.269, 8.588, 7.584], [5.781, 12.294, 0.898], [4.79, 0.882, 6.572], [5.049, 8.488, 1.162], [4.523, 2.398, 9.853], [10.171, 3.148, 11.264], [7.991, 11.352, 8.7], [2.627, 8.115, 1.878], [6.653, 3.613, 9.881], [12.357, 4.115, 0.653], [9.536, 8.321, 8.139], [6.086, 5.907, 4.022], [12.24, 0.822, 0.237], [13.496, 8.285, 2.225], [11.974, 0.468, 5.202], [13.493, 11.419, 0.571], [9.07, 0.347, 8.158], [8.614, 4.624, 12.529], [2.322, 11.89, 8.367], [8.571, 13.258, 5.748], [12.737, 10.146, 10.014], [10.616, 9.34, 4.135], [9.038, 2.794, 7.456], [10.555, 9.946, 11.258], [2.157, 5.204, 4.193], [10.545, 9.473, 0.249]], "Se": [[10.714, 2.54, 1.282], [11.669, 7.622, 5.475], [9.693, 6.492, 13.461], [1.366, 8.714, 5.203], [7.131, 8.627, 8.231], [13.428, 2.298, 4.74], [2.553, 11.02, 0.705], [5.487, 0.415, 8.801], [10.546, 11.669, 1.508], [2.367, 5.101, 11.643], [4.422, 1.527, 12.15], [6.351, 13.463, 4.884], [6.103, 10.394, 2.517], [2.552, 13.366, 6.485], [7.847, 13.425, 0.547], [0.798, 2.647, 0.292], [6.262, 9.024, 12.668], [2.965, 2.818, 4.018], [6.987, 5.633, 11.087], [8.669, 11.325, 11.022], [7.031, 4.133, 7.548], [0.049, 12.078, 11.32], [2.502, 8.848, 11.316], [12.417, 5.706, 2.45], [6.546, 3.504, 4.252], [7.348, 3.378, 0.657], [4.372, 6.616, 8.94], [11.444, 1.118, 11.428], [4.423, 10.657, 8.441], [2.523, 5.625, 1.741], [11.638, 0.433, 7.667], [13.028, 8.959, 13.446], [0.9, 13.443, 2.929]]}}, "run_times": ["melt and quench on a learned NEP in LAMMPS, and an anneal on PET-MAD-S 1.6, 6 runs (97 to 103 atoms): 805 to 1,254 s each on 4 vCPUs (AMD EPYC, Intel Xeon).", "r²SCAN+rVV10 relaxation in VASP, 6 runs (97 to 103 atoms): 461 to 1,776 s each on 16 vCPUs (AMD EPYC, Intel Xeon).", "r²SCAN response to a field in VASP, 4 runs (97 to 103 atoms): 1,574 to 2,374 s each on 16 vCPUs (AMD EPYC, Intel Xeon).", "r²SCAN+rVV10 force constants in VASP, 4 runs (97 to 103 atoms): 390 to 998 s each on 16 vCPUs (AMD EPYC, Intel Xeon).", "r²SCAN+rVV10 elastic constants in VASP, 6 runs (97 to 103 atoms): 551 to 1,034 s each on 16 vCPUs (AMD EPYC, Intel Xeon).", "HSE06 levels in VASP, 4 runs (97 to 103 atoms): 134 to 203 s each on 16 vCPUs (AMD EPYC, Intel Xeon).", "r²SCAN optical spectrum in VASP, 4 runs (97 to 103 atoms): 372 to 501 s each on 16 vCPUs (AMD EPYC)."]}